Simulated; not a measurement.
{"material": "amorphous SiO₂/largely crystalline HfO₂ with an oxide layer of 75% Ca and 25% Nb", "family": "dipole layers between amorphous silica and largely crystalline hafnia", "design": {"dopant": "Nb", "codopant": "Ca", "share": 75}, "added_cations_1e14_per_cm2": {"Ca": 5.44, "Nb": 1.81}, "method": "Learned potentials made this structure. NEP89 quenched the two films, and PET-MAD relaxed them, and then, with every mass set to 25 u, melted the middle of the stack at 5000 K, held it at 3200 K for 4.5 ps, cooled it to 1400 K in 9 ps and then to 100 K, and relaxed it. r²SCAN at 500 eV (PAW, Γ point, dipole correction) then relaxed it for up to 12 steps, towards 0.12 eV/Å. Atoms tagged 0 stayed where the potentials put them, and those tagged 2 moved as one body. The undoped stacks' and crystalline oxides' values were calculated beforehand in the DFT code, with the same PAW files. A threshold shift is the vacuum step of a blank, which is the same stack with a layer of HfO₂, less this stack's.", "check_against_measurements": "This method missed its check: for six elements, differences between mean shifts were 0.32 V off, where 0.25 was allowed and predicting no change gives 0.44. That supports a large change's direction, and not its size. The other quantities are unchecked. No measured shift was compared for Ca. No measured shift was compared for Nb.", "limits": "There is no silicon channel, gate metal or fixed charge, and the layer was put at the interface by hand. The potentials have no explicit long-range electrostatics. PET-MAD's energies favour large dipoles more than r²SCAN's do, so it probably exaggerates differences between layers. The slab's free faces can set its gap. The melt's height is fixed by an assumed volume for each oxide, which the added thickness mostly repeats.", "note": "This is one small glass. Its step scatters from glass to glass by 0.6 to 1.2 V, depending on the layer, so only the mean of many is a prediction. A state's shares are as the DFT code divides it among the atoms, and another division would give other shares.", "zero_of_the_shifts": "The blank only adds HfO₂ to HfO₂, which should shift nothing, yet its vacuum step lies 0.26 ± 0.05 V from that of the stack with no layer, for an unknown cause. So the zero of these shifts is unsure by about that much, and those from the blank were mostly more negative than the measured ones.", "threshold_shift_of_all_cells_V": {"mean": -0.777, "standard_error": 0.077, "cells": 128, "mean_from_the_stack_with_no_layer": -0.513}, "r2SCAN": {"vacuum_step_hafnia_less_silica_eV": -2.266, "slab_gap_eV": 3.346, "highest_filled_state_shares": {"O": 0.94, "Si": 0.04, "Hf": 0.0, "Ca": 0.01, "Nb": 0.0}, "lowest_empty_state_shares": {"O": 0.33, "Si": 0.0, "Hf": 0.08, "Ca": 0.02, "Nb": 0.57}, "threshold_shift_V": 0.673, "largest_force_left_eV_per_angstrom": 0.084, "dopants": {"Ca": {"effective_coordination_number": 5.03, "oxygen_bond_angstrom": 2.367, "share_of_its_oxygens_on_Si": 0.37, "share_of_its_oxygens_on_Hf": 0.67}, "Nb": {"effective_coordination_number": 4.21, "oxygen_bond_angstrom": 1.919, "share_of_its_oxygens_on_Si": 0.2, "share_of_its_oxygens_on_Hf": 0.6}}, "Si_O_Si_bridges": 43, "oxygens_on_one_Si": 10, "O_O_bonds": 0}, "structure_from_the_learned_potentials": {"cell_angstrom": [10.5, 10.5, 29.0], "elements": "O O O Si O O Si O O Si Si Si O O Si Si O Si O Si O Si Si Si O O Si O Si O O O Si Si O O Si O O Si O O Si O O O O O O O O O O Si O Si Si O O Si O O O O O O O O Si O O O O O O O Hf Hf Hf Hf Hf Hf O Hf O Hf O O O O Hf O Hf O O O Hf O O Hf O O O O O O Hf Hf O O O O Hf Hf O O O O O O O O O O Hf O O O O O Hf Hf Hf Hf O Hf O Hf O O O O O Hf Ca Nb O Ca Ca O O O Ca O Nb O O O O Ca O Ca O", "tags": "1001000010000011101111011111001000101000010000101111001100011000011101012112222121111112122211222211221111112121212121112122212122112222121212211111111111111111111", "positions_angstrom": [[0.831, 0.845, 14.05], [1.394, 6.51, 7.502], [8.62, 4.161, 5.244], [10.042, 7.573, 11.151], [8.257, 10.079, 8.784], [5.277, 7.773, 5.716], [3.845, 8.242, 6.284], [9.301, 0.424, 6.683], [4.88, 8.421, 10.188], [4.896, 7.31, 8.995], [1.675, 0.043, 8.87], [8.517, 4.153, 8.372], [9.757, 8.275, 7.416], [2.667, 0.768, 7.833], [8.423, 9.901, 10.4], [6.713, 1.546, 10.891], [4.893, 4.348, 17.957], [6.628, 7.547, 6.57], [4.573, 5.966, 9.884], [2.654, 1.775, 10.786], [3.916, 2.252, 9.878], [7.471, 7.642, 15.28], [4.367, 3.67, 6.287], [5.713, 9.38, 11.171], [9.789, 9.205, 10.932], [8.82, 4.249, 12.296], [8.097, 5.261, 11.332], [0.302, 7.318, 12.594], [2.022, 5.938, 6.119], [6.277, 7.185, 8.137], [7.277, 8.964, 11.028], [3.202, 4.806, 6.153], [3.911, 0.792, 6.822], [8.727, 9.536, 7.334], [6.494, 2.599, 9.682], [3.847, 7.892, 7.888], [10.274, 7.237, 14.169], [3.892, 2.138, 5.864], [4.679, 3.568, 7.876], [0.535, 7.675, 8.222], [0.061, 2.708, 6.413], [6.128, 2.099, 12.319], [7.195, 4.681, 5.915], [7.486, 8.92, 6.502], [1.434, 8.998, 8.466], [0.747, 5.16, 5.402], [0.541, 6.113, 15.078], [3.81, 9.864, 6.042], [0.241, 7.121, 9.746], [8.22, 0.928, 11.045], [5.71, 0.353, 10.473], [1.395, 2.685, 10.935], [7.202, 4.192, 7.453], [10.064, 4.243, 6.064], [6.509, 5.47, 11.672], [4.906, 5.605, 11.466], [5.148, 2.332, 8.805], [7.341, 6.294, 5.854], [0.371, 0.977, 8.669], [4.618, 2.701, 12.622], [2.272, 0.229, 10.354], [2.702, 7.331, 5.53], [9.688, 4.899, 7.515], [8.979, 2.593, 8.489], [5.714, 4.137, 5.437], [8.681, 6.775, 11.313], [4.386, 4.087, 11.872], [8.253, 4.82, 9.77], [9.943, 1.676, 7.537], [5.302, 9.551, 12.705], [5.21, 1.019, 7.818], [3.408, 1.62, 12.304], [10.038, 0.889, 23.756], [8.337, 9.568, 18.062], [6.954, 1.454, 16.487], [1.289, 3.282, 21.74], [3.041, 4.7, 22.221], [1.289, 2.037, 23.327], [8.294, 7.282, 23.331], [9.874, 0.475, 18.423], [6.541, 4.701, 22.22], [1.454, 4.338, 15.592], [5.047, 6.841, 18.434], [8.444, 8.324, 19.64], [9.958, 3.729, 15.85], [9.607, 10.438, 14.881], [6.508, 9.446, 19.996], [8.3, 8.531, 21.748], [6.562, 4.19, 20.002], [1.29, 5.81, 21.94], [10.041, 9.946, 22.234], [1.292, 8.532, 21.747], [4.632, 3.19, 19.613], [10.197, 7.461, 18.993], [10.044, 8.578, 23.71], [3.04, 8.58, 23.704], [8.29, 2.035, 23.326], [3.038, 3.332, 23.696], [3.205, 5.462, 15.989], [8.463, 3.29, 19.615], [10.039, 3.331, 23.701], [4.789, 0.562, 21.937], [10.0, 9.782, 20.168], [8.142, 4.144, 17.815], [9.727, 0.951, 16.507], [3.082, 9.68, 20.1], [4.662, 8.557, 19.467], [3.318, 5.704, 17.982], [4.792, 5.814, 21.932], [1.769, 3.434, 13.902], [6.538, 3.331, 23.691], [5.285, 1.535, 18.907], [3.038, 9.948, 22.23], [6.644, 5.593, 18.13], [3.045, 6.137, 23.749], [8.041, 1.405, 19.162], [8.292, 0.558, 21.941], [10.01, 4.558, 20.128], [8.482, 1.6, 14.239], [10.383, 2.292, 19.066], [3.04, 0.892, 23.752], [1.158, 10.05, 18.147], [1.288, 0.56, 21.942], [4.787, 3.288, 21.737], [6.54, 9.949, 22.229], [4.942, 9.639, 17.835], [6.542, 6.138, 23.748], [7.519, 6.629, 19.492], [8.296, 3.282, 21.739], [8.292, 5.811, 21.937], [1.312, 3.607, 19.553], [6.621, 0.306, 18.121], [4.788, 2.037, 23.321], [4.793, 7.284, 23.327], [10.041, 6.136, 23.753], [10.042, 4.697, 22.225], [2.277, 2.326, 16.189], [1.292, 7.283, 23.332], [3.09, 4.747, 20.008], [6.543, 8.58, 23.701], [2.792, 2.304, 19.272], [4.791, 8.536, 21.745], [6.538, 0.891, 23.75], [1.27, 8.636, 19.547], [4.09, 8.259, 13.951], [2.523, 1.594, 14.493], [0.078, 8.698, 14.815], [3.157, 0.676, 17.767], [10.396, 2.806, 12.501], [4.291, 6.487, 12.651], [7.793, 9.296, 15.154], [8.662, 6.98, 14.337], [6.073, 0.567, 14.399], [1.407, 4.75, 17.833], [8.258, 2.822, 15.74], [4.507, 2.735, 14.229], [2.68, 7.453, 18.788], [7.675, 6.831, 16.751], [7.074, 4.03, 15.208], [5.126, 5.145, 14.52], [5.942, 7.312, 14.889], [9.777, 5.877, 17.322], [3.643, 0.155, 14.954]]}, "structure_after_r2SCAN": {"cell_angstrom": [10.5, 10.5, 29.0], "elements": "O O O Si O O Si O O Si Si Si O O Si Si O Si O Si O Si Si Si O O Si O Si O O O Si Si O O Si O O Si O O Si O O O O O O O O O O Si O Si Si O O Si O O O O O O O O Si O O O O O O O Hf Hf Hf Hf Hf Hf O Hf O Hf O O O O Hf O Hf O O O Hf O O Hf O O O O O O Hf Hf O O O O Hf Hf O O O O O O O O O O Hf O O O O O Hf Hf Hf Hf O Hf O Hf O O O O O Hf Ca Nb O Ca Ca O O O Ca O Nb O O O O Ca O Ca O", "tags": "1001000010000011101111011111001000101000010000101111001100011000011101012112222121111112122211222211221111112121212121112122212122112222121212211111111111111111111", "positions_angstrom": [[0.967, 1.056, 13.832], [1.394, 6.51, 7.502], [8.62, 4.161, 5.244], [10.092, 7.612, 11.089], [8.257, 10.079, 8.784], [5.277, 7.773, 5.716], [3.845, 8.242, 6.284], [9.301, 0.424, 6.683], [4.931, 8.419, 10.189], [4.896, 7.31, 8.995], [1.675, 0.043, 8.87], [8.517, 4.153, 8.372], [9.757, 8.275, 7.416], [2.667, 0.768, 7.833], [8.453, 9.92, 10.388], [6.77, 1.56, 10.829], [5.201, 4.639, 17.611], [6.628, 7.547, 6.57], [4.577, 5.963, 9.845], [2.676, 1.778, 10.76], [3.952, 2.238, 9.884], [7.658, 7.862, 15.062], [4.367, 3.67, 6.287], [5.747, 9.401, 11.162], [9.838, 9.239, 10.882], [8.865, 4.348, 12.281], [8.13, 5.332, 11.306], [0.456, 7.392, 12.458], [2.022, 5.938, 6.119], [6.277, 7.185, 8.137], [7.32, 9.003, 11.074], [3.202, 4.806, 6.153], [3.911, 0.792, 6.822], [8.727, 9.536, 7.334], [6.515, 2.616, 9.64], [3.847, 7.892, 7.888], [10.445, 7.446, 14.019], [3.892, 2.138, 5.864], [4.679, 3.568, 7.876], [0.535, 7.675, 8.222], [0.061, 2.708, 6.413], [6.199, 2.137, 12.252], [7.195, 4.681, 5.915], [7.486, 8.92, 6.502], [1.434, 8.998, 8.466], [0.747, 5.16, 5.402], [0.736, 6.385, 14.969], [3.81, 9.864, 6.042], [0.254, 7.092, 9.714], [8.27, 0.951, 11.01], [5.765, 0.362, 10.44], [1.447, 2.721, 10.852], [7.202, 4.192, 7.453], [10.064, 4.243, 6.064], [6.544, 5.547, 11.672], [4.942, 5.652, 11.41], [5.148, 2.332, 8.805], [7.341, 6.294, 5.854], [0.371, 0.977, 8.669], [4.699, 2.764, 12.533], [2.282, 0.231, 10.357], [2.702, 7.331, 5.53], [9.688, 4.899, 7.515], [8.979, 2.593, 8.489], [5.714, 4.137, 5.437], [8.722, 6.84, 11.286], [4.449, 4.125, 11.768], [8.251, 4.851, 9.758], [9.943, 1.676, 7.537], [5.305, 9.612, 12.683], [5.21, 1.019, 7.818], [3.471, 1.68, 12.271], [10.39, 1.203, 23.417], [8.679, 9.849, 17.745], [7.185, 1.709, 16.203], [1.641, 3.596, 21.401], [3.394, 5.014, 21.882], [1.641, 2.351, 22.989], [8.647, 7.596, 22.992], [10.207, 0.775, 18.1], [6.893, 5.015, 21.882], [1.691, 4.58, 15.349], [5.358, 7.104, 18.178], [8.784, 8.607, 19.317], [10.201, 3.95, 15.523], [9.741, 10.669, 14.619], [6.848, 9.749, 19.685], [8.652, 8.845, 21.41], [6.896, 4.495, 19.679], [1.643, 6.124, 21.602], [10.394, 10.26, 21.895], [1.644, 8.846, 21.409], [4.972, 3.49, 19.278], [10.541, 7.762, 18.706], [10.397, 8.892, 23.372], [3.392, 8.894, 23.365], [8.642, 2.349, 22.987], [3.391, 3.646, 23.357], [3.446, 5.771, 15.691], [8.81, 3.574, 19.289], [10.392, 3.645, 23.362], [5.142, 0.876, 21.598], [10.347, 10.091, 19.838], [8.45, 4.411, 17.506], [9.92, 1.233, 16.206], [3.427, 9.987, 19.761], [5.005, 8.849, 19.143], [3.618, 6.008, 17.674], [5.144, 6.128, 21.594], [2.003, 3.64, 13.696], [6.89, 3.645, 23.353], [5.627, 1.819, 18.635], [3.39, 10.262, 21.891], [6.953, 5.873, 17.847], [3.397, 6.451, 23.41], [8.386, 1.69, 18.861], [8.644, 0.872, 21.603], [10.351, 4.863, 19.791], [8.683, 1.838, 13.963], [10.711, 2.591, 18.744], [3.392, 1.206, 23.413], [1.478, 10.348, 17.806], [1.64, 0.874, 21.604], [5.14, 3.602, 21.399], [6.892, 10.263, 21.891], [5.304, 9.903, 17.511], [6.894, 6.452, 23.41], [7.854, 6.915, 19.202], [8.648, 3.596, 21.401], [8.645, 6.125, 21.598], [1.652, 3.882, 19.234], [6.96, 0.587, 17.845], [5.141, 2.351, 22.983], [5.145, 7.598, 22.989], [10.393, 6.45, 23.415], [10.394, 5.011, 21.887], [2.397, 2.601, 16.028], [1.644, 7.597, 22.993], [3.421, 5.058, 19.68], [6.895, 8.894, 23.362], [3.142, 2.598, 18.984], [5.143, 8.85, 21.406], [6.89, 1.205, 23.411], [1.611, 8.951, 19.209], [4.15, 8.269, 13.927], [2.644, 1.771, 14.368], [0.228, 8.936, 14.593], [3.492, 0.942, 17.476], [10.525, 2.995, 12.431], [4.328, 6.536, 12.59], [7.929, 9.515, 14.904], [8.836, 7.19, 14.125], [6.16, 0.667, 14.28], [1.71, 5.041, 17.548], [8.492, 3.08, 15.449], [4.636, 2.833, 14.14], [3.008, 7.783, 18.413], [7.97, 7.136, 16.54], [7.296, 4.302, 15.001], [5.353, 5.267, 14.338], [6.132, 7.449, 14.746], [10.086, 6.153, 17.12], [3.723, 0.36, 14.96]]}, "run_times": ["melt and quench of 2 cells with the learned potential PET-MAD, 64 runs (163 atoms): 3,437 to 7,328 s each on 4 vCPUs (AMD EPYC).", "r²SCAN relaxation, 128 runs (163 atoms): 124 to 927 s each on 16 vCPUs (AMD EPYC, Intel Xeon).", "HSE06 single point, 4 runs (163 atoms): 582 to 1,084 s each on 16 vCPUs (AMD EPYC, Intel Xeon)."]}